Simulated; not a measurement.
{"formula": "WCr2Rh9", "space_group": "R3m", "property": "Bader charges", "method": {"name": "r²SCAN, with Bader's analysis of the density", "program": "our DFT code", "known_error": "In our tests on over 100 crystals, our DFT code's and VASP's mean charges of an element differed by 0.01 e in the median, and by about 0.3 e at most, in perchlorates, where our DFT code's match a calculation with all the electrons."}, "notes": ["A Bader charge is not an oxidation state: in a salt it's usually smaller, and in an alloy it also counts how the atoms share the space.", "Our own script averages the atoms' charges, and gives any maximum of the density on a bond between two like atoms of a non-metal or metalloid to those atoms.", "Electrons between the atoms, as in an electride, count as an atom's unless the density has a maximum there.", "The values leave out spin–orbit coupling.", "The remaining notes are on the crystal's structure and ground state.", "r²SCAN puts the magnetic metals Cr, Fe and Co too low in energy beside many of their compounds, so one that has been made can seem unstable, most of all where that element is among its competing phases.", "r²SCAN can give a metal moments that are too large, or that the real one lacks, and can choose the wrong order."], "structure": {"cell": {"a": 5.402, "c": 19.582}, "sites": [["W", "3a", 0, 0, 0], ["Cr", "3a", 0, 0, 0.2197], ["Cr", "3a", 0, 0, 0.44], ["Rh", "9b", 0.1672, 0.8328, 0.5545], ["Rh", "9b", 0.1652, 0.8348, 0.331], ["Rh", "9b", 0.1659, 0.8341, 0.7761]], "relaxed_in": "r²SCAN", "starting_structure": "a calculated one, made by putting other elements into a structure from the Materials Project or the Crystallography Open Database and relaxing it with the learned potential PET-OMat"}, "values": {"mean_charges_e": {"W": 1.1, "Cr": 1.02, "Rh": -0.35}, "mean_basin_volumes_Å3": {"W": 12.9, "Cr": 9.7, "Rh": 14.7}}, "ground_state": {"method": "r²SCAN", "program": "our DFT code", "energy_above_hull_meV_per_atom": 20, "magnetic_order": "ferrimagnetic"}, "run_times": {"this_property": ["Our DFT code, r²SCAN single point with Bader charges (12 atoms, 675 k-points, spin-polarised): 42 s on 16 vCPUs (AMD EPYC)."]}}